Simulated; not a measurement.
{"formula": "Sr2Ni(PO4)2", "space_group": "P2_1/c", "property": "surface energy and band edges", "of": {"face": "(0 1 0)", "termination": "Sr, with O at 0.20 Å beneath it as cut"}, "method": {"name": "r²SCAN+U (U = 2.4 eV on Ni) on a slab, with HSE06 for the band edges that are marked so", "program": "dft", "known_error": "Magnets with a gap are untested, and on ten faces of other crystals ionisation energies were on average 0.8 eV too low in r²SCAN and 0.4 eV off in HSE06, and up to 1.7 and 1.1 too low. No slab in those tests had a U."}, "notes": ["The slab was started in the crystal's magnetic order, and no other was tried at the face.", "The band edges are the crystal's own, and leave out the face's states in the gap.", "The moments are sizes, for each element's outermost atoms, however deep those lie. Each is within a sphere whose radius is about 0.4 of its atom's shortest bond, so a change in that bond at the face changes the value by that alone.", "The cut breaks 15.3 Sr–O (2.47 to 3.07 Å) and 1.9 Ni–O (2.03 Å) bonds per nm², for the two new faces together.", "With a U, the d or f electrons at a face may have several states, and no other was sought.", "The slab is bare and stoichiometric. A learned potential (PET-OMat) chose its cut and starting positions, from which r²SCAN+U relaxed it, with its middle held. A reconstruction may have been missed.", "The remaining notes are on the crystal's structure and ground state.", "In our tests on oxides of divalent Mn or Ni, the gap in r²SCAN with a U was mostly too narrow, by up to 1.8 eV.", "r²SCAN+U can choose the wrong magnetic order, or give one to a crystal that really has none."], "caution": "The crystal's structure or ground state is in some doubt; see the notes after the results.", "values": {"surface_energy_J_per_m2": 0.66, "ionisation_energy_eV": 5.53, "electron_affinity_eV": 1.5, "ionisation_energy_hse06_eV": 6.29, "electron_affinity_hse06_eV": 0.97, "gap_at_face_eV": 3.39, "filled_surface_states_above_valence_top_eV": 0.14, "empty_surface_states_below_conduction_bottom_eV": 0.49, "tensile_surface_stress_averaged_over_directions_N_per_m": 0.4, "outer_atoms_move_out_from_slab_middle_A": {"Sr": -0.34}, "moment_within_spheres_of_topmost_atoms_μB": {"Ni": 1.69}, "their_moment_within_spheres_in_the_crystal_μB": {"Ni": 1.72}}, "structure": {"cell": {"a": 11.69, "b": 9.978, "c": 9.029, "beta": 97.47}, "sites": [["Sr", "4e", 0.153, 0.1495, 0.6662], ["Sr", "4e", 0.189, 0.727, 0.3382], ["Sr", "4e", 0.494, 0.6155, 0.6957], ["Ni", "2a", 0, 0, 0], ["Ni", "4e", 0.3244, 0.1094, 0.3739], ["P", "4e", 0.043, 0.0678, 0.2889], ["P", "4e", 0.2873, 0.0739, 0.9911], ["P", "4e", 0.374, 0.6011, 0.0625], ["O", "4e", 0.0215, 0.1558, 0.1428], ["O", "4e", 0.0562, 0.5767, 0.7298], ["O", "4e", 0.0633, 0.5824, 0.1308], ["O", "4e", 0.1515, 0.1172, 0.3873], ["O", "4e", 0.1651, 0.0203, 0.9343], ["O", "4e", 0.2948, 0.7073, 0.1155], ["O", "4e", 0.296, 0.1296, 0.1494], ["O", "4e", 0.3152, 0.1882, 0.8846], ["O", "4e", 0.3441, 0.045, 0.6025], ["O", "4e", 0.3572, 0.6019, 0.8883], ["O", "4e", 0.3737, 0.5384, 0.4701], ["O", "4e", 0.4985, 0.6321, 0.1322]], "relaxed_in": "r²SCAN+U (U = 2.4 eV on Ni)", "starting_structure": "a measured one from the Crystallography Open Database", "slab": {"atoms": 234, "thickness_A": 29.9, "surface_cell": {"a": 9.03, "b": 11.69, "gamma": 82.5}}}, "ground_state": {"method": "r²SCAN+U", "program": "dft", "energy_above_hull_meV_per_atom": 0, "magnetic_order": "ferrimagnetic", "kind_of_order_is_decided_in_this_method": false}, "notes_on_the_results": {"notes": ["The remaining notes are on the crystal's structure and ground state.", "The magnetic order is undecided, since the lowest states are too close to rank with confidence.", "The gap depends on the order: in r²SCAN+U and on the same k-points, another state, with opposed spins and no net moment, has a gap that is 0.06 eV wider."]}, "run_times": {"this_property": ["The learned potential PET-OMat, first guess at the structure, which DFT may not use (78 atoms): 17 s on 4 vCPUs (AMD EPYC).", "The learned potential PET-OMat, screening and relaxations of candidate slabs, 5 runs: from 12 s (at most 96 atoms) to 26 min (at most 200 atoms, 9 faces) on 16 vCPUs, summing to 44 min.", "r²SCAN+U relaxation in a fixed cell, 8 runs (4 k-points, spin-polarised, cell with vacuum): from 73 s (78 atoms, 5 steps) to 30 min (234 atoms, 10 steps) on 16 vCPUs (Intel Xeon), summing to 79 min.", "r²SCAN+U single point, 17 runs (spin-polarised): from 56 s (78 atoms, 3×3×3 k-mesh) to 28 min (234 atoms, 6 k-points, cell with vacuum) on 16 vCPUs (Intel Xeon), summing to 1.8 h.", "r²SCAN+U single point (234 atoms, 24 k-points, spin-polarised, cell with vacuum): 46 min on 32 vCPUs (Intel Xeon).", "r²SCAN+U single point with band energies, 6 runs (spin-polarised): from 23 s (78 atoms, 6 k-points, bands at 1 k-point) to 27 min (234 atoms, 6 k-points, bands at 12 k-points, cell with vacuum) on 16 vCPUs (Intel Xeon), summing to 70 min.", "HSE06 single point with band energies (78 atoms, 4 k-points, bands at 1 k-point, spin-polarised): 1.8 min on 32 vCPUs (Intel Xeon).", "HSE06 single point, 3 runs (4 k-points, spin-polarised, cell with vacuum): from 9.8 min (78 atoms) to 23 min (156 atoms) on 16 vCPUs (Intel Xeon), summing to 54 min.", "Together these used 121 vCPU-hours.", "These runs were for 5 cuts of its faces together."]}}